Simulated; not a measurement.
{"step": "SiF2I* → SiF2* + I*", "face": "δ-Ni₂Si(100)", "about": "Part of a network of reactions for the thermal atomic layer deposition of Ni2Si on itself. The slab was cut from the crystal at rev-vdW-DF2's lattice (a = 5.016, b = 3.715, c = 7.040 Å), and is 6.9 Å thick, with its lowest 44% of atoms held and Ni outermost. In rev-vdW-DF2 it had the lowest surface energy, by only 1 to 3%, of 57 endings of 9 low-index faces that aren't polar, each in its smallest cell, at chemical potentials midway between those of the film's equilibria with its two neighbouring solids. In rev-vdW-DF2's tests of this slab with Cl, CO and an adatom, a finer k-mesh than the energies' moved an energy of adsorption by up to 0.007 eV (0.5%), a wider cell (where the site was the same) by 0.009 eV (0.7%), and more held layers by 0.07 eV (5.0%), where the percentages are of those energies' mean size. The film is taken to be this form of the crystal, though it may grow in another, or be amorphous.", "method": "Plane-wave PAW DFT in our DFT code. rev-vdW-DF2 made the structures and vibrations, from starts that learned potentials proposed, and r²SCAN+rVV10, optB88-vdW and RPBE are single points on those structures. optB88-vdW is close kin to rev-vdW-DF2, so their agreement shows little, and RPBE has no dispersion, so it binds large fragments too weakly. A star marks what is adsorbed. Each fragment is alone in its cell on a clean face, where a film that grows is crowded and rough. Energies are electronic, with no zero-point energy unless they say so. The slab is Ni48Si24, with its lowest 32 atoms held, in a cell of 1.05 nm² by 22.5 Å, with a dipole correction. Its k-mesh is 2×2 shifted for structures and 3×3 for energies, which are extrapolated from a Gaussian smearing of 0.2 eV. Each energy had a search for lower electronic states. rev-vdW-DF2's also tested for a magnet, and the other methods have spin only where it found one. Wavenumbers are with the slab held still, so by the reduced mass the stretch of a bond to one of its atoms is too low, by up to about half where that atom is much the lighter. Reactants and products are each at their lowest found, and apart, from runs that aren't among those timed here. Atoms count as bonded within 1.22 times the sum of their covalent radii plus 0.1 Å, and hollows of different stacking aren't told apart.", "search": "The learned potential PET-MAD began 18 scans and 40 guesses with the bonds half made, and refined the lowest, which it also tried at 24 other places. Another learned potential climbed from 32 copies of the lowest tops. A second search began from a low pose of SiF2I* that DFT had relaxed, and DFT also tried pulling that apart. DFT tried 4 of the lowest paths, and a lower one may exist. Moves between sites and conformers are taken to be faster than the step. One calculator jumped between all these structures, which is the likely cause of any warning on its trajectory's energy.", "known_errors": ["Against 15 barriers of small molecules on Ru, Rh, Ir and NiAl, derived from measurements (three are those of functionals that match molecular beams, one of them RPBE), the mean absolute error was 0.41 eV (46% of the mean size) in rev-vdW-DF2, 0.50 (55%) in r²SCAN+rVV10, 0.35 (39%) in optB88-vdW and 0.16 (18%) in RPBE. On average rev-vdW-DF2 put the 7 from the gas 0.56 eV (77%) too low, the 5 splittings on the surface 0.29 eV (31%) too low and the 3 recombinations 0.28 eV (22%) too high. In rev-vdW-DF2, 29 differences between them of over 0.2 eV (0.87 on average) were 58% off, and 86% had the right sign. So rev-vdW-DF2 missed our pass mark (0.2 eV and 25%, with differences under 50% off and 85% right in sign). RPBE met it. Trends between faces are barely tested. No measured case had a halogen, a precursor or a large ligand, or was on Mo or a silicide.", "A random 162 steps were searched again on PET-MAD alone, about three times as hard and from another seed. In rev-vdW-DF2 its top was over 0.1 eV lower (about 14% of a typical barrier) in 24, and that much higher in 11. Only 10 of the lower ones were converged saddles that lead to the products, and those were at most 0.5 eV lower.", "As a test of the program alone, VASP made r²SCAN+rVV10 single points on the same structures for 1099 steps of smaller fragments without spin. Its barriers differed from our DFT code's by a mean 0.004 eV (0.6% of their mean size), and by at most 0.03."], "outcome": "The top is a saddle that was converged on DFT's forces, with a negative curvature along its mode. DFT relaxations from its two sides gave the structures before and after it. Those could stop at 0.05 eV/Å, so either may be a shelf and no true minimum. The Si–I distance is already 3.22 Å in the minimum before this saddle, as such a bond is stretched in the reactant too.", "top_above_the_reactants_eV": {"rev-vdW-DF2": 0.23, "r²SCAN+rVV10": 0.26, "optB88-vdW": 0.2, "RPBE": 0.21, "range": "0.06 eV, 27% of their mean size (0.06 eV without RPBE)"}, "reaction_energy_eV": {"rev-vdW-DF2": -0.14, "r²SCAN+rVV10": -0.17, "optB88-vdW": -0.12, "RPBE": -0.15, "range": "0.05 eV, 34% of their mean size (0.05 eV without RPBE)", "signs": "agree"}, "rates": {"about": "By transition-state theory, at kT/h over the highest in free energy of the top and the two sides, with no tunnelling, diffusion or count of equivalent paths. Where two fragments meet, a constant is per site, and is to be multiplied by both coverages. The adsorbate's atoms vibrate harmonically on a rigid slab, with imaginary modes and those under 50 cm⁻¹ raised to that, which understates the entropy of what is loosely bound.", "°C": [200, 300, 400], "forward": {"rev-vdW-DF2_zero_point_change_to_the_top_eV": -0.01, "rev-vdW-DF2_prefactor_over_the_top_at_300_°C_per_s": "4.1e+12", "log10_rate_constant_per_s": {"rev-vdW-DF2": [10.2, 10.7, 11.0], "r²SCAN+rVV10": [10.0, 10.4, 10.8], "optB88-vdW": [10.6, 10.9, 11.2], "RPBE": [10.4, 10.8, 11.1], "range": [0.6, 0.5, 0.4], "range_without_RPBE": [0.6, 0.5, 0.4]}}, "backward": {"rev-vdW-DF2_zero_point_change_to_the_top_eV": 0.0, "rev-vdW-DF2_prefactor_over_the_top_at_300_°C_per_s": "3.1e+12", "log10_rate_constant_per_s": {"rev-vdW-DF2": [8.6, 9.3, 9.8], "r²SCAN+rVV10": [7.9, 8.7, 9.3], "optB88-vdW": [9.1, 9.7, 10.1], "RPBE": [8.7, 9.4, 9.8], "range": [1.2, 1.0, 0.8], "range_without_RPBE": [1.2, 1.0, 0.8]}}}, "in_rev-vdW-DF2": {"apart": {"SiF2I*": "Si to 2 Ni; I to 2 Ni", "SiF2*": "Si to 2 Ni and 1 Si", "I*": "I to 2 Ni"}, "along_the_path": {"before": {"eV_against_the_top_on_the_structures_mesh": -0.23, "parting_Si2–I4_Å": 3.22, "bonded": "Si to 2 Ni; I to 2 Ni"}, "top": {"eV_against_the_top_on_the_structures_mesh": 0.0, "parting_Si2–I4_Å": 3.83, "bonded": "Si to 1 Ni and 1 Si; I to 2 Ni"}, "after": {"eV_against_the_top_on_the_structures_mesh": -0.01, "parting_Si2–I4_Å": 4.13, "bonded": "Si to 1 Ni and 1 Si; I to 2 Ni"}}, "at_the_top": {"bonds_to_the_slab_Å": {"Si2–Ni(s)": [2.11], "Si2–Si(s)": [2.75], "I4–Ni(s)": [2.56, 2.59]}, "own_bonds_Å": {"F1–Si2": 1.6, "Si2–F3": 1.6}, "bader_charge_e": 0.01, "bader_charges_e": {"F1": -0.85, "Si2": 1.94, "F3": -0.85, "I4": -0.23}, "work_function_eV": {"clean": 4.95, "with_it": 5.23}, "d_band_centre_of_the_bonded_atoms_when_clean_eV": -1.43, "largest_move_of_a_slab_atom_Å": 0.36, "wavenumbers_cm-1": "38i 33 41 83 85 112 163 166 198 372 841 879", "structure_Å": "F1 0.00 0.00 2.58; Si2 0.79 -0.81 1.46; F3 1.98 -1.51 2.27; I4 -0.32 -4.44 1.97; Si(s) 1.89 0.68 -0.58; Ni(s) 0.30 -1.02 -0.58; Ni(s) -1.34 -2.97 0.10; Ni(s) 1.13 -5.32 0.06"}}, "doubts": ["Some of these results are doubtful; see the notes after them."], "notes_on_the_results": {"doubts": ["SiF2I* is 0.28 eV higher in rev-vdW-DF2 in the lowest pose found with no bond past the usual limit."]}, "run_times": ["a search for a fragment's poses with the learned potential PET-MAD (76 atoms): 467 s on 16 vCPUs (AMD EPYC).", "a search for a step's saddles with the learned potential PET-MAD, 2 runs (76 atoms): 585 to 1,456 s each on 16 vCPUs (Intel Xeon).", "rev-vdW-DF2 search for a saddle and its ends in our DFT code, with the learned potential PET-MAD choosing the steps, 6 runs (76 atoms): 413 to 3,724 s each on 16 vCPUs (AMD EPYC, Intel Xeon).", "rev-vdW-DF2 relaxation of a slab in our DFT code (72 atoms): 23 s on 16 vCPUs (AMD EPYC).", "rev-vdW-DF2 single point on a slab in our DFT code, with a search for lower electronic states, 3 runs (72 to 76 atoms): 21 to 236 s each on 16 vCPUs (AMD EPYC).", "r²SCAN+rVV10 single point on a slab in our DFT code, with a search for lower electronic states, 2 runs (72 to 76 atoms): 89 to 216 s each on 16 vCPUs (AMD EPYC, Intel Xeon).", "optB88-vdW single point on a slab in our DFT code, with a search for lower electronic states, 2 runs (72 to 76 atoms): 32 to 62 s each on 16 vCPUs (AMD EPYC, Intel Xeon).", "RPBE single point on a slab in our DFT code, with a search for lower electronic states, 2 runs (72 to 76 atoms): 26 to 41 s each on 16 vCPUs (AMD EPYC).", "searches for saddles and their ends with a learned potential, and not DFT (76 atoms): 24 s on one shared H100.", "rev-vdW-DF2 force constants of an adsorbate by finite differences in our DFT code (76 atoms): 384 s on 16 vCPUs (Intel Xeon)."]}